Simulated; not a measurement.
{"formula": "Cs4AgCa3F12", "space_group": "Im-3m", "property": "band gap", "method": {"name": "HSE06, without phonons or spin–orbit coupling", "program": "dft", "known_error": "We have no test on such magnets, and in our tests on 44 magnetic insulators of 3d metals HSE06 missed the measured gap by 0.7 eV on average."}, "notes": ["The remaining notes are on the crystal's structure and ground state.", "r²SCAN can choose the wrong magnetic order, or give one to a crystal that really has none."], "caution": "The crystal's structure or ground state is in some doubt; see the notes after the results.", "values": {"band_gap_eV": 2.39, "gap_type": null, "least_direct_gap_eV": null, "sizes_of_the_largest_moments_within_atomic_spheres_μB": {"Ag": 0.65, "F": 0.1}}, "structure": {"cell": {"a": 9.007}, "sites": [["Cs", "8c", 0.25, 0.25, 0.25], ["Ag", "2a", 0, 0, 0], ["Ca", "6b", 0, 0.5, 0.5], ["F", "12d", 0.25, 0, 0.5], ["F", "12e", 0.2485, 0, 0]], "relaxed_in": "r²SCAN", "starting_structure": "a calculated one from the Alexandria database"}, "ground_state": {"method": "r²SCAN", "program": "dft", "energy_above_hull_meV_per_atom": 24, "band_gap_eV": 0.62, "magnetic_order": "antiferromagnetic"}, "notes_on_the_results": {"notes": ["Whether the gap is direct is left open, since the calculated cell, of 40 atoms, is nearly 8 copies of a smaller one, whose bands it folds together.", "The remaining notes are on the crystal's structure and ground state.", "The spins lie 7.8 Å or more apart and hardly couple, so they would be paramagnetic at all but the lowest temperatures.", "A distortion to a lower symmetry strains the crystal by up to 1.6% and shifts atoms by up to 0.09 Å, which is averaged out in the structure that is given."]}, "run_times": {"this_property": ["HSE06 single point with band energies (40 atoms, 16 k-points, bands at 4 k-points, spin-polarised): 96 s on 32 vCPUs (Intel Xeon)."]}}